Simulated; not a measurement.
{"formula": "InTe5", "space_group": "Cm", "property": "surface energy and work function", "of": {"face": "(0 0 1)", "terminations": ["half a plane of Te, with Te at 1.86 Å, Te at 3.73 Å and Te at 5.92 Å beneath it as cut", "half a plane of Te, with Te at 2.24 Å and In at 3.89 Å beneath it as cut"]}, "method": {"name": "r²SCAN+rVV10 on a slab", "program": "dft", "known_error": "In our r²SCAN tests, work functions were 0.2 eV too low on average and up to 0.7 (37 faces of 16 crystals), and five elements' mean surface energies within 21% of measurement; compounds' are untested."}, "notes": ["The surface stress is rough: in our test on one face of a metal, it went from 0.8 to 1.9 N/m with the mesh and the thickness.", "The cut leaves half of one plane on each side, and a face that ends in a whole plane can have very different values.", "The cut breaks 15.3 Te–Te (3.01 to 3.38 Å) bonds per nm², for the two new faces together.", "The slab's two sides differ, so its energy and stress are their means, and any pair of numbers is in the order of the terminations.", "The slab is bare and stoichiometric. A learned potential (PET-OMat) chose its cut and starting positions, from which r²SCAN+rVV10 relaxed it, with its middle held. A reconstruction may have been missed, and no other thickness was tried.", "The values leave out spin–orbit coupling."], "caution": "Some of these results are doubtful; see the notes after them.", "structure": {"cell": {"a": 7.646, "b": 4.275, "c": 11.483, "beta": 91.01}, "sites": [["In", "2a", 0, 0, 0], ["Te", "2a", 0.0676, 0, 0.4991], ["Te", "2a", 0.3209, 0, 0.8567], ["Te", "2a", 0.3675, 0, 0.3366], ["Te", "2a", 0.6576, 0, 0.1462], ["Te", "2a", 0.7026, 0, 0.6614]], "relaxed_in": "r²SCAN+rVV10", "starting_structure": "a calculated one from the Alexandria database", "slab": {"atoms": 12, "thickness_A": 11.5, "surface_cell": {"a": 4.38, "b": 7.47, "gamma": 91.6}}}, "values": {"mean_surface_energy_J_per_m2": 0.35, "work_function_eV": [4.8, 4.71], "mean_tensile_surface_stress_averaged_over_directions_N_per_m": 0.2, "outer_atoms_move_out_from_slab_middle_A": [{"Te": -0.23}, {"Te": -0.42}]}, "ground_state": {"method": "r²SCAN+rVV10", "program": "dft", "energy_above_hull_meV_per_atom": 97, "magnetic_order": "none"}, "notes_on_the_results": {"notes": ["The atoms of so soft a crystal can stay where the learned potential left them, with forces under the limit, so the outer atoms' moves are unsure.", "Another cut of this face gives 0.33 J/m², as the mean of its two sides.", "The remaining notes are on the crystal's structure and ground state.", "The crystal's relaxation moved far from the starting structure."]}, "run_times": {"this_property": ["The learned potential PET-OMat, first guess at the structure, which DFT may not use (6 atoms): 11 s on 4 vCPUs (AMD EPYC).", "The learned potential PET-OMat, screening and relaxations of candidate slabs, 3 runs (at most 112 atoms): from 29 s (1 face) to 4.9 min (15 faces) on 16 vCPUs (AMD EPYC), summing to 7.4 min.", "r²SCAN+rVV10 relaxation in a fixed cell, 5 runs (cell with vacuum): from 90 s (12 atoms, 45 k-points, 11 steps) to 9.9 min (60 atoms, 18 k-points, 13 steps) on 16 vCPUs, summing to 21 min.", "r²SCAN+rVV10 relaxation in a fixed cell (6 atoms, 81 k-points, cell with vacuum, 6 steps): 69 s on 4 vCPUs (AMD EPYC 7R32).", "r²SCAN+rVV10 single point, 7 runs: from 36 s (6 atoms, 1,105 k-points) to 3.8 min (60 atoms, 26 k-points, cell with vacuum) on 16 vCPUs, summing to 10 min.", "r²SCAN+rVV10 single point, 4 runs: from 36 s (6 atoms, 169 k-points, cell with vacuum) to 3.3 min (12 atoms, 546 k-points) on 4 vCPUs, summing to 6.4 min.", "Together these used 11 vCPU-hours.", "These runs were for 6 cuts of its faces together."]}}